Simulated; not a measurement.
{"formula": "InI", "space_group": "Cmcm", "property": "Bader charges", "method": {"name": "r²SCAN+rVV10, with Bader's analysis of the density", "program": "our DFT code", "known_error": "In our tests on over 100 crystals, our DFT code's and VASP's mean charges of an element differed by 0.01 e in the median, and by about 0.3 e at most, in perchlorates, where our DFT code's match a calculation with all the electrons."}, "notes": ["A Bader charge is not an oxidation state: in a salt it's usually smaller, and in an alloy it also counts how the atoms share the space.", "Our own script averages the atoms' charges, and gives any maximum of the density on a bond between two like atoms of a non-metal or metalloid to those atoms.", "The values leave out spin–orbit coupling.", "The remaining notes are on the crystal's structure and ground state.", "The gap of a halide in r²SCAN+rVV10 is typically 25 to 35% too narrow, by our tests."], "caution": "The crystal's structure or ground state is in some doubt; see the notes after the results.", "values": {"mean_charges_e": {"In": 0.6, "I": -0.6}, "mean_basin_volumes_Å3": {"In": 28.0, "I": 44.0}}, "structure": {"cell": {"a": 4.83, "b": 12.651, "c": 4.713}, "sites": [["In", "4c", 0, 0.0995, 0.25], ["I", "4c", 0, 0.353, 0.25]], "relaxed_in": "r²SCAN+rVV10", "starting_structure": "a measured one from the Crystallography Open Database"}, "ground_state": {"method": "r²SCAN+rVV10", "program": "our DFT code", "energy_above_hull_meV_per_atom": 0, "magnetic_order": "none"}, "notes_on_the_results": {"notes": ["The remaining notes are on the crystal's structure and ground state.", "Learned potentials relaxed some other structures of this formula and put them higher, and DFT didn't calculate them, so one may still be lower."]}, "run_times": {"this_property": ["Our DFT code, r²SCAN+rVV10 single point with Bader charges (4 atoms, 256 k-points): 7 s on 4 vCPUs (AMD EPYC)."]}}